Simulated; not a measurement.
{"formula": "Mg2ZrIn4", "space_group": "I4/mmm", "property": "plasma frequency and Fermi velocity", "method": {"name": "r²SCAN", "program": "The DFT code and BoltzTraP2 26.3.1", "known_error": "In our tests on 28 metals, its plasma frequencies missed the measured ones by 13% in the median and were mostly too high, most of all in the magnets Fe and FeSn, at 1.7 and 2.6 times the measured."}, "notes": ["BoltzTraP2 interpolated the bands from 126 irreducible k-points. The sums over the Fermi surface are at 300 K, without spin–orbit coupling. The plasma frequency is Drude's, unscreened. All electrons are taken to have one mean free path λ, which isn't calculated. Correlations that make electrons heavier are left out."], "values": {"plasma_frequency_eV": 5.03, "rms_fermi_velocity_1e5_m_per_s": 9.53, "resistivity_times_mean_free_path_1e-16_ohm_m2": 19.0, "lowest_plasma_frequency_eV": 5.0, "highest_plasma_frequency_eV": 5.05, "resistivity_times_mean_free_path_along_best_axis_1e-16_ohm_m2": 18.8, "resistivity_times_mean_free_path_along_worst_axis_1e-16_ohm_m2": 19.3}, "structure": {"cell": {"a": 6.344, "c": 8.372}, "sites": [["Mg", "4c", 0, 0.5, 0], ["Zr", "2a", 0, 0, 0], ["In", "8f", 0.25, 0.25, 0.25]], "relaxed_in": "r²SCAN", "starting_structure": "a calculated one from the Alexandria database"}, "ground_state": {"method": "r²SCAN", "program": "dft", "energy_above_hull_meV_per_atom": 0, "magnetic_order": "none"}, "notes_on_the_results": {"notes": ["The plasma frequency is 5.05 eV in the ab plane and 5.00 along c, with a root mean square of 5.03. On their own k-mesh, these sums have 0.26 states per eV and atom at the Fermi level.", "The resistivity times λ is 18.8 × 10⁻¹⁶ Ω m² in the ab plane and 19.3 along c, with a harmonic mean of 19.0."]}, "run_times": {"this_property": ["r²SCAN single point with band energies, 2 runs (7 atoms, 7×7×7 k-mesh): 14 s (bands at 50 k-points) and 19 s (bands at 126 k-points) on 4 vCPUs (AMD EPYC).", "r²SCAN single point with band energies (7 atoms, 7×7×7 k-mesh, bands at 320 k-points): 10 s on 16 vCPUs (AMD EPYC).", "BoltzTraP2, band interpolation and Boltzmann transport, 2 runs (7 atoms, 5 bands): 14 s (50 irreducible k-points) and 14 s (126 irreducible k-points) on 4 vCPUs (AMD EPYC).", "Together these used 6.7 vCPU-minutes."]}}